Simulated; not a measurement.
{"subject": "Diffusion of Zn along the Σ17 (530)[001] symmetric tilt boundary of Mo (bcc)", "series": ["Solutes and the host's own atoms diffusing along the Σ17 (530)[001] symmetric tilt boundary of Mo (bcc), in which the moving element changes", "Diffusion of Zn along grain boundaries of Mo (bcc), in which the boundary changes", "Diffusion of Zn along the Σ17 (530)[001] symmetric tilt boundary of metals, in which the host changes"], "method": "Plane-wave PAW r²SCAN, at a cutoff of 450 eV, with no spin–orbit coupling, zero-point energy, tunnelling or entropy. The periodic cell has 144 sites and one defect, 9.5 Å from its images. Its size is fixed, as are the atoms at its second boundary, 13.2 Å away. The perfect crystal's cell has 128 sites, and meshes that are about as dense. A learned potential proposed the defect's forms and the hops between them, some of several atoms at once, within about 4.5 Å of the boundary. An optimiser of ours then relaxed on r²SCAN's forces the forms that might be lowest, and the forms and saddles of the lowest routes, aiming at 0.03 eV/Å, on 4 k-points and with a Gaussian smearing of 0.25 eV. Those runs had no spin. It passed by those of the host's hops that the potential, corrected by the case's DFT results, put about 0.3 eV or more under their route's top. Hops in which atoms pass from site to site in a ring round the cell were left out. Each relaxed hop was traced from end to end, in steps that move no atom by more than about 1 Å, so a short one may have no points but its ends and its top. No frequencies were calculated. Each energy is a single point on 25 k-points, with a search for lower electronic states, extrapolated from a smearing of 0.15 eV. There the program solves a few k-points and interpolates to the rest, and the search's trials take a coarser mesh. The other methods are such single points on r²SCAN's deciding structures, on 25 k-points, scaled to their own volume of Mo: PBEsol (300 eV, lengths × 0.9932) and RPBE (300 eV, lengths × 1.008). Lengths, charges and moments are r²SCAN's. A route is a chain of hops that carries Zn on without end, at least partly along the named direction, and its migration barrier is its highest point over that defect's lowest form. A guest and its vacancy or extra atom travel together, within about half the cell's width, so routes on which they part are left out. Each activation energy counts from the lowest state in its own cell, so where the boundary binds the mover it can have a higher one than the crystal and still carry more. An activation energy adds the cost of forming that defect from the lowest state of Zn in the same cell, with the host's atoms taken from or given to the perfect crystal.", "known_errors": "In random cases without a gap, a second search, twice as hard and on another potential, changed the easiest direction's value by 0.03 eV on average (2% of the mean value), and by over 0.1 eV in 4 of 32, and the other direction's by 0.02 eV on average (1% of the mean value), and by over 0.1 eV in 3 of 32. In tests, mostly of metals' grain boundaries, a new search in a cell of about twice the area changed the easiest direction's value by 0.15 eV on average (8% of the mean value), and by over 0.1 eV in 7 of 12, and the other direction's by 0.13 eV on average (6% of the mean value), and by over 0.1 eV in 3 of 11. One ordered boundary or interface at 0 K isn't a real one, which is more disordered and has many routes.", "lab_check": "This sort missed its lab check, of activation energies in metals. Differences between guests in one metal were off by 0.41 eV, or 148% of their measured size. Differences between metals' self-diffusion were off by 0.50 eV, or 54% of their measured size. Most guests' measurements are of the triple product, which includes segregation, and were compared with the route's top over the guest in the perfect crystal. The median of three of our higher-energy boundaries stood for a polycrystal. Each was taken in its easiest direction, though a real polycrystal needs the harder ones too.", "clean_boundary": {"method": "r²SCAN", "crystal": "bcc", "sigma": 17, "disorientation_deg": 28.07, "energy_J_m2": 2.053, "excess_volume_A": 0.22, "work_of_separation_J_m2": 4.55, "roomiest_hole_radius_A": 2.0, "roomiest_hole_radius_in_the_bulk_A": 1.76, "repeat_in_coincidence_cells": 1, "found_by": "A search of 2,924 trials on interatomic potentials, ranked by the learned PET-MAD, varied the grains' slide, the boundary's number of atoms and its repeat, at the crystal's composition. r²SCAN relaxed the lowest candidates, and this is the lowest of those that ended soundly, or the simplest that ties with it."}, "in_the_perfect_crystal": [{"defect": "Zn on a site", "searched": {"PET-MAD": {"starts": 5, "forms": 1}, "r²SCAN": {"forms": 1}}, "forms": [{"form": "A", "Zn": {"neighbours_A": {"Mo": [2.76, 2.76, 2.76, 2.76, 2.76, 2.76, 2.76, 2.76, 3.11, 3.11, 3.11, 3.11, 3.11, 3.11]}, "next_atom_beyond_those_A": 4.46, "Voronoi_volume_A3": 15.9, "from_the_nearest_Mo_site_A": 0.0, "Bader_charge_e": -0.15}, "over_the_lowest_form_eV": {"r²SCAN": 0.0}}], "lowest_form_over_the_lowest_state_of_Zn_here_eV": {"r²SCAN": 0.0, "PBEsol": 0.0, "RPBE": 0.0}}, {"defect": "Zn in place of Mo, with one Mo vacancy", "searched": {"PET-MAD": {"starts": 25, "forms": 5, "paths": 11}, "r²SCAN": {"forms": 3, "paths": 3}}, "forms": [{"form": "A", "Zn": {"neighbours_A": {"Mo": [2.72, 2.72, 2.72, 2.78, 2.79, 2.79, 2.9, 3.01, 3.01, 3.01, 3.2, 3.21, 3.21]}, "next_atom_beyond_those_A": 4.3, "Voronoi_volume_A3": 17.6, "from_the_nearest_Mo_site_A": 0.16, "Bader_charge_e": -0.15}, "emptiest_Mo_site_before_it_was_emptied": {"neighbours_A": {"Mo": [2.73, 2.73, 2.73, 2.73, 2.73, 2.73, 2.73, 2.73, 3.15, 3.15, 3.15, 3.15, 3.15, 3.15]}, "next_atom_beyond_those_A": 4.46, "Voronoi_volume_A3": 15.6}, "nearest_atom_to_that_site_now_A": 2.57, "Zn_to_that_A": 2.57, "over_the_lowest_form_eV": {"r²SCAN": 0.0}}, {"form": "B", "Zn": {"neighbours_A": {"Mo": [2.75, 2.75, 2.75, 2.75, 2.76, 2.76, 2.76, 2.76, 3.1, 3.1, 3.1, 3.1, 3.12]}, "next_atom_beyond_those_A": 4.43, "Voronoi_volume_A3": 16.2, "from_the_nearest_Mo_site_A": 0.01, "Bader_charge_e": -0.24}, "emptiest_Mo_site_before_it_was_emptied": {"neighbours_A": {"Mo": [2.73, 2.73, 2.73, 2.73, 2.73, 2.73, 2.73, 2.73, 3.15, 3.15, 3.15, 3.15, 3.15, 3.15]}, "next_atom_beyond_those_A": 4.46, "Voronoi_volume_A3": 15.6}, "nearest_atom_to_that_site_now_A": 2.71, "Zn_to_that_A": 3.14, "over_the_lowest_form_eV": {"r²SCAN": 0.38}}], "lowest_form_over_the_lowest_state_of_Zn_here_eV": {"r²SCAN": 2.88, "PBEsol": 2.82, "RPBE": 2.58}, "main_hops": [{"hop": 1, "between_forms": ["A", "A"], "atoms_that_move_A": [["Zn", 2.4]], "Zn_at_the_top": {"neighbours_A": {"Mo": [2.65, 2.65, 2.65, 2.65, 2.65, 2.65]}, "next_atom_beyond_those_A": 3.39, "Voronoi_volume_A3": 19.3, "Bader_charge_e": -0.09}, "top_over_its_two_ends_eV": {"r²SCAN": [0.5, 0.5]}, "top_over_the_lowest_form_eV": {"r²SCAN": 0.5}}, {"hop": 2, "between_forms": ["A", "B"], "atoms_that_move_A": [["Mo", 2.68]], "Mo_at_the_top": {"neighbours_A": {"Mo": [2.63, 2.63, 2.67, 2.69, 2.7], "Zn": [2.68]}, "next_atom_beyond_those_A": 3.25, "Voronoi_volume_A3": 19.2, "Bader_charge_e": 0.14}, "top_over_its_two_ends_eV": {"r²SCAN": [1.48, 1.1]}, "top_over_the_lowest_form_eV": {"r²SCAN": 1.48}}], "lowest_route_in_any_direction": {"hops_in_a_repeat": 5, "repeat_A": 2.74, "highest_hop": 2, "migration_barrier_eV": {"r²SCAN": 1.48, "PBEsol": 1.36, "RPBE": 1.33}}}, {"defect": "Zn as an interstitial, or on a site beside an interstitial Mo atom", "not_calculated": "The learned potential put this defect's forms, and any routes that it found, over 1 eV above another's."}], "at_the_boundary": [{"defect": "Zn on a site", "searched": {"PET-MAD": {"starts": 24, "forms": 8}, "r²SCAN": {"forms": 1}}, "forms": [{"form": "A", "Zn": {"height_A": 0.54, "neighbours_A": {"Mo": [2.5, 2.5, 2.7, 2.71, 2.82, 2.84, 2.89, 2.95, 3.0, 3.06, 3.09, 3.21]}, "next_atom_beyond_those_A": 3.83, "Voronoi_volume_A3": 15.9, "from_the_nearest_Mo_site_A": 0.18, "Bader_charge_e": -0.34}, "over_the_lowest_form_eV": {"r²SCAN": 0.0}}], "lowest_form_over_the_lowest_state_of_Zn_here_eV": {"r²SCAN": 0.0, "PBEsol": 0.0, "RPBE": 0.0}}, {"defect": "Zn in place of Mo, with one Mo vacancy", "searched": {"PET-MAD": {"starts": 284, "forms": 269, "paths": 896}, "r²SCAN": {"forms": 38, "paths": 27, "further_tops_looked_at": 44}}, "forms": [{"form": "A", "Zn": {"height_A": 0.51, "neighbours_A": {"Mo": [2.47, 2.47, 2.65, 2.71, 2.8, 2.8, 2.92, 2.93, 2.94, 2.97, 3.04]}, "next_atom_beyond_those_A": 3.9, "Voronoi_volume_A3": 15.6, "from_the_nearest_Mo_site_A": 0.29, "Bader_charge_e": -0.43}, "emptiest_Mo_site_before_it_was_emptied": {"height_A": 0.52, "neighbours_A": {"Mo": [2.45, 2.52, 2.68, 2.74, 2.75, 2.79, 2.9, 2.99, 3.07, 3.15, 3.15, 3.2]}, "next_atom_beyond_those_A": 3.53, "Voronoi_volume_A3": 15.9}, "nearest_atom_to_that_site_now_A": 2.05, "Zn_to_that_A": 3.35, "over_the_lowest_form_eV": {"r²SCAN": 0.0}}, {"form": "B", "Zn": {"height_A": 0.59, "neighbours_A": {"Mo": [2.47, 2.47, 2.66, 2.71, 2.78, 2.8, 2.88, 2.97, 2.98, 2.99, 3.02]}, "next_atom_beyond_those_A": 3.88, "Voronoi_volume_A3": 15.6, "from_the_nearest_Mo_site_A": 0.22, "Bader_charge_e": -0.43}, "emptiest_Mo_site_before_it_was_emptied": {"height_A": 0.52, "neighbours_A": {"Mo": [2.45, 2.52, 2.68, 2.74, 2.75, 2.79, 2.9, 2.99, 3.07, 3.15, 3.15, 3.2]}, "next_atom_beyond_those_A": 3.53, "Voronoi_volume_A3": 15.9}, "nearest_atom_to_that_site_now_A": 2.03, "Zn_to_that_A": 3.13, "over_the_lowest_form_eV": {"r²SCAN": 0.02}}, {"form": "C", "Zn": {"height_A": 0.54, "neighbours_A": {"Mo": [2.46, 2.47, 2.67, 2.69, 2.79, 2.85, 2.86, 2.9, 2.96, 3.04, 3.18]}, "next_atom_beyond_those_A": 3.74, "Voronoi_volume_A3": 15.8, "from_the_nearest_Mo_site_A": 0.18, "Bader_charge_e": -0.41}, "emptiest_Mo_site_before_it_was_emptied": {"height_A": 1.61, "neighbours_A": {"Mo": [2.45, 2.57, 2.65, 2.68, 2.7, 2.71, 2.9, 3.04, 3.06]}, "next_atom_beyond_those_A": 3.15, "Voronoi_volume_A3": 15.4}, "nearest_atom_to_that_site_now_A": 1.95, "Zn_to_that_A": 2.91, "over_the_lowest_form_eV": {"r²SCAN": 0.32}}, {"form": "D", "Zn": {"height_A": 1.67, "neighbours_A": {"Mo": [2.48, 2.52, 2.66, 2.71, 2.72, 2.74, 2.93, 2.94, 3.02, 3.09, 3.1]}, "next_atom_beyond_those_A": 3.26, "Voronoi_volume_A3": 15.8, "from_the_nearest_Mo_site_A": 0.12, "Bader_charge_e": -0.32}, "emptiest_Mo_site_before_it_was_emptied": {"height_A": 0.52, "neighbours_A": {"Mo": [2.45, 2.52, 2.68, 2.74, 2.75, 2.79, 2.9, 2.99, 3.07, 3.15, 3.15, 3.2]}, "next_atom_beyond_those_A": 3.53, "Voronoi_volume_A3": 15.9}, "nearest_atom_to_that_site_now_A": 2.03, "Zn_to_that_A": 3.0, "over_the_lowest_form_eV": {"r²SCAN": 0.37}}, {"form": "E", "Zn": {"height_A": 1.21, "neighbours_A": {"Mo": [2.71, 2.71, 2.83, 2.84, 2.85, 2.9, 2.92, 2.92, 3.03, 3.13, 3.3, 3.43]}, "next_atom_beyond_those_A": 3.83, "Voronoi_volume_A3": 19.0, "from_the_nearest_Mo_site_A": 0.48, "Bader_charge_e": -0.11}, "emptiest_Mo_site_before_it_was_emptied": {"height_A": 0.52, "neighbours_A": {"Mo": [2.45, 2.52, 2.68, 2.74, 2.75, 2.79, 2.9, 2.99, 3.07, 3.15, 3.15, 3.2]}, "next_atom_beyond_those_A": 3.53, "Voronoi_volume_A3": 15.9}, "nearest_atom_to_that_site_now_A": 1.98, "Zn_to_that_A": 1.98, "over_the_lowest_form_eV": {"r²SCAN": 0.44}}, {"form": "F", "Zn": {"height_A": 1.6, "neighbours_A": {"Mo": [2.52, 2.57, 2.69, 2.7, 2.7, 2.74, 2.96, 2.98, 3.0, 3.02, 3.02, 3.15, 3.31]}, "next_atom_beyond_those_A": 4.02, "Voronoi_volume_A3": 15.5, "from_the_nearest_Mo_site_A": 0.13, "Bader_charge_e": -0.24}, "emptiest_Mo_site_before_it_was_emptied": {"height_A": 2.58, "neighbours_A": {"Mo": [2.52, 2.64, 2.65, 2.73, 2.73, 2.75, 2.75, 2.85, 3.11, 3.12, 3.15, 3.15, 3.29]}, "next_atom_beyond_those_A": 3.8, "Voronoi_volume_A3": 15.5}, "nearest_atom_to_that_site_now_A": 1.79, "Zn_to_that_A": 4.23, "over_the_lowest_form_eV": {"r²SCAN": 1.1}}, {"form": "G", "Zn": {"height_A": 0.28, "neighbours_A": {"Mo": [2.7, 2.71, 2.73, 2.77, 2.8, 2.82, 2.87, 2.9, 2.92, 3.15, 3.3, 3.37]}, "next_atom_beyond_those_A": 3.63, "Voronoi_volume_A3": 17.3, "from_the_nearest_Mo_site_A": 0.62, "Bader_charge_e": -0.17}, "emptiest_Mo_site_before_it_was_emptied": {"height_A": 2.58, "neighbours_A": {"Mo": [2.52, 2.64, 2.65, 2.73, 2.73, 2.75, 2.75, 2.85, 3.11, 3.12, 3.15, 3.15, 3.29]}, "next_atom_beyond_those_A": 3.8, "Voronoi_volume_A3": 15.5}, "nearest_atom_to_that_site_now_A": 1.88, "Zn_to_that_A": 5.28, "over_the_lowest_form_eV": {"r²SCAN": 1.12}}, {"form": "H", "Zn": {"height_A": 0.73, "neighbours_A": {"Mo": [2.77, 2.77, 2.8, 2.84, 2.88, 2.89, 2.95, 2.95, 3.07, 3.2, 3.24, 3.43]}, "next_atom_beyond_those_A": 3.5, "Voronoi_volume_A3": 18.7, "from_the_nearest_Mo_site_A": 0.57, "Bader_charge_e": -0.1}, "emptiest_Mo_site_before_it_was_emptied": {"height_A": 0.52, "neighbours_A": {"Mo": [2.45, 2.52, 2.68, 2.74, 2.75, 2.79, 2.9, 2.99, 3.07, 3.15, 3.15, 3.2]}, "next_atom_beyond_those_A": 3.53, "Voronoi_volume_A3": 15.9}, "nearest_atom_to_that_site_now_A": 1.47, "Zn_to_that_A": 2.23, "host_atoms_well_off_their_sites": 1, "over_the_lowest_form_eV": {"r²SCAN": 1.69}}], "lowest_form_over_the_lowest_state_of_Zn_here_eV": {"r²SCAN": 1.16, "PBEsol": 1.24, "RPBE": 1.11}, "main_hops": [{"hop": 1, "between_forms": ["C", "D"], "atoms_that_move_A": [["Zn", 3.01]], "Zn_at_the_top": {"height_A": 0.52, "neighbours_A": {"Mo": [2.46, 2.49, 2.56, 2.58, 2.62]}, "next_atom_beyond_those_A": 2.89, "Voronoi_volume_A3": 18.0, "Bader_charge_e": -0.31}, "top_over_its_two_ends_eV": {"r²SCAN": [1.05, 1.0]}, "top_over_the_lowest_form_eV": {"r²SCAN": 1.37}}, {"hop": 2, "between_forms": ["one that isn't listed", "one that isn't listed"], "atoms_that_move_A": [["Mo", 3.02]], "Mo_at_the_top": {"height_A": 0.12, "neighbours_A": {"Mo": [2.42, 2.55, 2.6, 2.63, 2.75], "Zn": [2.59]}, "next_atom_beyond_those_A": 3.37, "Voronoi_volume_A3": 18.2, "Bader_charge_e": 0.01}, "top_over_the_lowest_form_eV": {"r²SCAN": 1.77}}, {"hop": 3, "between_forms": ["F", "E"], "atoms_that_move_A": [["Mo", 2.73], ["Mo", 0.81]], "Mo_at_the_top": {"height_A": 1.28, "neighbours_A": {"Mo": [2.45, 2.54, 2.6, 2.68, 2.71], "Zn": [2.69]}, "next_atom_beyond_those_A": 3.24, "Voronoi_volume_A3": 18.0, "Bader_charge_e": 0.03}, "top_over_its_two_ends_eV": {"r²SCAN": [0.72, 1.38]}, "top_over_the_lowest_form_eV": {"r²SCAN": 1.82}}, {"hop": 4, "between_forms": ["one that isn't listed", "one that isn't listed"], "atoms_that_move_A": [["Mo", 2.96]], "Mo_at_the_top": {"height_A": 1.05, "neighbours_A": {"Mo": [2.53, 2.55, 2.56, 2.58, 2.61, 2.8]}, "next_atom_beyond_those_A": 3.16, "Voronoi_volume_A3": 18.0, "Bader_charge_e": -0.03}, "top_over_the_lowest_form_eV": {"r²SCAN": 1.83}}, {"hop": 5, "between_forms": ["H", "G"], "atoms_that_move_A": [["Mo", 1.78], ["Zn", 1.13], ["Mo", 0.83]], "Zn_at_the_top": {"height_A": 0.75, "neighbours_A": {"Mo": [2.78, 2.81, 2.81, 2.81, 2.83, 2.84, 2.86, 2.92, 3.01, 3.16, 3.22, 3.35, 3.44, 3.47]}, "next_atom_beyond_those_A": 3.94, "Voronoi_volume_A3": 17.9, "Bader_charge_e": -0.13}, "top_over_its_two_ends_eV": {"r²SCAN": [0.18, 0.74]}, "top_over_the_lowest_form_eV": {"r²SCAN": 1.86}}], "lowest_route_along_[001]": {"hops_in_a_repeat": 13, "repeat_A": {"[001]": 3.15, "[3-50]": 0.0}, "highest_hop": 3, "migration_barrier_eV": {"r²SCAN": 1.82, "PBEsol": 1.61, "RPBE": 1.51}}, "lowest_route_along_[3-50]": {"hops_in_a_repeat": 54, "repeat_A": {"[001]": 7.88, "[3-50]": 9.19}, "highest_hop": 5, "migration_barrier_eV": {"r²SCAN": 1.86, "PBEsol": 1.69, "RPBE": 1.6}}}, {"defect": "Zn as an interstitial, or on a site beside an interstitial Mo atom", "searched": {"PET-MAD": {"starts": 205, "forms": 46, "paths": 658}, "r²SCAN": {"forms": 12, "paths": 11, "further_tops_looked_at": 9}}, "forms": [{"form": "A", "Zn": {"height_A": 0.5, "neighbours_A": {"Mo": [2.35, 2.35, 2.59, 2.61, 2.61, 2.63, 2.68, 2.71, 2.87, 3.0]}, "next_atom_beyond_those_A": 3.8, "Voronoi_volume_A3": 13.5, "from_the_nearest_Mo_site_A": 1.52, "Bader_charge_e": -0.56}, "host_atoms_well_off_their_sites": 1, "over_the_lowest_form_eV": {"r²SCAN": 0.0}}, {"form": "B", "Zn": {"height_A": 2.46, "neighbours_A": {"Mo": [2.35, 2.42, 2.54, 2.65, 2.69, 2.7, 2.73, 2.75]}, "next_atom_beyond_those_A": 3.04, "Voronoi_volume_A3": 14.6, "from_the_nearest_Mo_site_A": 0.8, "Bader_charge_e": -0.4}, "Mo_atom_farthest_off_a_site": {"height_A": 0.71, "neighbours_A": {"Zn": [2.35], "Mo": [2.37, 2.56, 2.63, 2.74, 2.78, 2.8, 2.8, 2.83, 3.02]}, "next_atom_beyond_those_A": 3.55, "Voronoi_volume_A3": 14.3, "from_the_nearest_Mo_site_A": 1.64}, "Zn_to_that_A": 2.35, "host_atoms_well_off_their_sites": 1, "over_the_lowest_form_eV": {"r²SCAN": 0.61}}, {"form": "C", "Zn": {"height_A": 2.4, "neighbours_A": {"Mo": [2.45, 2.49, 2.64, 2.64, 2.66, 2.75, 2.82, 2.89, 2.94, 3.0, 3.02]}, "next_atom_beyond_those_A": 3.27, "Voronoi_volume_A3": 14.7, "from_the_nearest_Mo_site_A": 0.58, "Bader_charge_e": -0.28}, "Mo_atom_farthest_off_a_site": {"height_A": 0.33, "neighbours_A": {"Mo": [2.33, 2.56, 2.63, 2.71, 2.75, 2.84, 2.87, 2.93, 2.97], "Zn": [2.45]}, "next_atom_beyond_those_A": 3.47, "Voronoi_volume_A3": 14.6, "from_the_nearest_Mo_site_A": 1.44}, "Zn_to_that_A": 2.45, "host_atoms_well_off_their_sites": 2, "over_the_lowest_form_eV": {"r²SCAN": 0.75}}, {"form": "D", "Zn": {"height_A": 1.65, "neighbours_A": {"Mo": [2.58, 2.6, 2.62, 2.68, 2.72, 2.75, 2.8, 2.83, 2.9, 3.05, 3.17, 3.27, 3.28]}, "next_atom_beyond_those_A": 4.19, "Voronoi_volume_A3": 15.2, "from_the_nearest_Mo_site_A": 0.18, "Bader_charge_e": -0.32}, "Mo_atom_farthest_off_a_site": {"height_A": 0.24, "neighbours_A": {"Mo": [2.33, 2.4, 2.62, 2.63, 2.69, 2.75, 2.81, 2.86, 2.99, 3.0]}, "next_atom_beyond_those_A": 3.37, "Voronoi_volume_A3": 14.6, "from_the_nearest_Mo_site_A": 1.33}, "Zn_to_that_A": 4.26, "host_atoms_well_off_their_sites": 2, "over_the_lowest_form_eV": {"r²SCAN": 0.8}}, {"form": "E", "Zn": {"height_A": 1.73, "neighbours_A": {"Mo": [2.48, 2.5, 2.66, 2.67, 2.69, 2.76, 2.77, 3.05, 3.08, 3.16, 3.17, 3.19]}, "next_atom_beyond_those_A": 3.73, "Voronoi_volume_A3": 15.5, "from_the_nearest_Mo_site_A": 0.21, "Bader_charge_e": -0.35}, "Mo_atom_farthest_off_a_site": {"height_A": 0.78, "neighbours_A": {"Mo": [2.35, 2.38, 2.57, 2.7, 2.71, 2.75, 2.76, 2.82, 2.9, 3.03]}, "next_atom_beyond_those_A": 3.46, "Voronoi_volume_A3": 14.4, "from_the_nearest_Mo_site_A": 1.62}, "Zn_to_that_A": 4.57, "host_atoms_well_off_their_sites": 1, "over_the_lowest_form_eV": {"r²SCAN": 0.97}}, {"form": "F", "Zn": {"height_A": 1.84, "neighbours_A": {"Mo": [2.67, 2.73, 2.73, 2.73, 2.8, 2.87, 2.94, 3.0, 3.04, 3.13, 3.28, 3.3, 3.34, 3.42, 3.45]}, "next_atom_beyond_those_A": 3.96, "Voronoi_volume_A3": 17.3, "from_the_nearest_Mo_site_A": 0.11, "Bader_charge_e": -0.11}, "Mo_atom_farthest_off_a_site": {"height_A": 0.27, "neighbours_A": {"Mo": [2.33, 2.4, 2.59, 2.68, 2.69, 2.78, 2.8, 2.99, 2.99], "Zn": [2.73]}, "next_atom_beyond_those_A": 3.39, "Voronoi_volume_A3": 14.4, "from_the_nearest_Mo_site_A": 1.36}, "Zn_to_that_A": 2.73, "host_atoms_well_off_their_sites": 2, "over_the_lowest_form_eV": {"r²SCAN": 0.99}}, {"form": "G", "Zn": {"height_A": 1.4, "neighbours_A": {"Mo": [2.59, 2.63, 2.67, 2.68, 2.81, 2.88, 2.9, 2.95, 2.97, 2.98]}, "next_atom_beyond_those_A": 3.37, "Voronoi_volume_A3": 17.0, "from_the_nearest_Mo_site_A": 0.72, "Bader_charge_e": -0.14}, "Mo_atom_farthest_off_a_site": {"height_A": 0.7, "neighbours_A": {"Mo": [2.31, 2.38, 2.67, 2.67, 2.7, 2.74, 2.77, 2.95, 2.95], "Zn": [2.59]}, "next_atom_beyond_those_A": 3.63, "Voronoi_volume_A3": 14.1, "from_the_nearest_Mo_site_A": 1.61}, "Zn_to_that_A": 2.59, "host_atoms_well_off_their_sites": 1, "over_the_lowest_form_eV": {"r²SCAN": 1.0}}, {"form": "H", "Zn": {"height_A": 1.73, "neighbours_A": {"Mo": [2.54, 2.59, 2.61, 2.67, 2.7, 2.76, 2.78, 2.8, 2.88, 2.94, 2.99, 3.15]}, "next_atom_beyond_those_A": 3.73, "Voronoi_volume_A3": 14.9, "from_the_nearest_Mo_site_A": 0.22, "Bader_charge_e": -0.31}, "Mo_atom_farthest_off_a_site": {"height_A": 1.44, "neighbours_A": {"Mo": [2.48, 2.5, 2.56, 2.57, 2.58, 2.62], "Zn": [2.76]}, "next_atom_beyond_those_A": 3.07, "Voronoi_volume_A3": 15.3, "from_the_nearest_Mo_site_A": 1.4}, "Zn_to_that_A": 2.76, "host_atoms_well_off_their_sites": 4, "over_the_lowest_form_eV": {"r²SCAN": 1.57}}], "lowest_form_over_the_lowest_state_of_Zn_here_eV": {"r²SCAN": 0.97, "PBEsol": 0.96, "RPBE": 0.96}, "main_hops": [{"hop": 1, "between_forms": ["G", "A"], "atoms_that_move_A": [["Mo", 2.41], ["Zn", 1.21]], "Zn_at_the_top": {"height_A": 0.8, "neighbours_A": {"Mo": [2.45, 2.49, 2.52, 2.6, 2.68, 2.69, 2.71, 2.76, 2.89, 3.0]}, "next_atom_beyond_those_A": 3.5, "Voronoi_volume_A3": 14.7, "Bader_charge_e": -0.39}, "top_over_its_two_ends_eV": {"r²SCAN": [0.33, 1.32]}, "top_over_the_lowest_form_eV": {"r²SCAN": 1.32}}, {"hop": 2, "between_forms": ["C", "F"], "atoms_that_move_A": [["Mo", 2.09], ["Mo", 0.81]], "Mo_at_the_top": {"height_A": 0.65, "neighbours_A": {"Mo": [2.35, 2.43, 2.56, 2.7, 2.76, 2.87], "Zn": [2.76]}, "next_atom_beyond_those_A": 3.32, "Voronoi_volume_A3": 16.4, "Bader_charge_e": 0.04}, "top_over_its_two_ends_eV": {"r²SCAN": [0.72, 0.48]}, "top_over_the_lowest_form_eV": {"r²SCAN": 1.47}}, {"hop": 3, "between_forms": ["D", "B"], "atoms_that_move_A": [["Mo", 2.66], ["Zn", 2.6], ["Mo", 1.56], ["Mo", 1.23]], "Zn_at_the_top": {"height_A": 1.92, "neighbours_A": {"Mo": [2.41, 2.51, 2.57, 2.61, 2.75, 2.8, 3.04, 3.05, 3.06]}, "next_atom_beyond_those_A": 3.12, "Voronoi_volume_A3": 16.0, "Bader_charge_e": -0.34}, "top_over_its_two_ends_eV": {"r²SCAN": [0.83, 1.02]}, "top_over_the_lowest_form_eV": {"r²SCAN": 1.63}}, {"hop": 4, "between_forms": ["H", "E"], "atoms_that_move_A": [["Mo", 1.39], ["Mo", 1.3]], "Mo_at_the_top": {"height_A": 1.79, "neighbours_A": {"Mo": [2.43, 2.56, 2.61, 2.65, 2.95, 2.97, 2.98, 3.01, 3.03, 3.2, 3.23]}, "next_atom_beyond_those_A": 3.63, "Voronoi_volume_A3": 16.9, "Bader_charge_e": -0.01}, "top_over_its_two_ends_eV": {"r²SCAN": [0.31, 0.9]}, "top_over_the_lowest_form_eV": {"r²SCAN": 1.87}}], "lowest_route_along_[001]": {"hops_in_a_repeat": 5, "repeat_A": {"[001]": 3.15, "[3-50]": 0.0}, "highest_hop": 2, "migration_barrier_eV": {"r²SCAN": 1.47, "PBEsol": 1.45, "RPBE": 1.27}}, "lowest_route_along_[3-50]": {"hops_in_a_repeat": 16, "repeat_A": {"[001]": 1.57, "[3-50]": 9.19}, "highest_hop": 4, "migration_barrier_eV": {"r²SCAN": 1.87, "PBEsol": 1.78, "RPBE": 1.62}}}], "result": {"in the perfect crystal": {"carried_in_r²SCAN_by": "Zn in place of Mo, with one Mo vacancy", "activation_energy_eV": {"r²SCAN": 4.35, "PBEsol": 4.18, "RPBE": 3.92}}, "along [001]": {"carried_in_r²SCAN_by": "Zn as an interstitial, or on a site beside an interstitial Mo atom", "activation_energy_eV": {"r²SCAN": 2.44, "PBEsol": 2.41, "RPBE": 2.23}}, "along [3-50]": {"carried_in_r²SCAN_by": "Zn as an interstitial, or on a site beside an interstitial Mo atom", "activation_energy_eV": {"r²SCAN": 2.84, "PBEsol": 2.75, "RPBE": 2.58}}, "segregation_energy_eV_negative_if_bound": {"r²SCAN": -0.55, "PBEsol": -0.43, "RPBE": -0.42}, "easiest_top_over_the_lowest_state_in_the_perfect_crystal_eV": {"r²SCAN": 1.89, "PBEsol": 1.98, "RPBE": 1.81}, "easiest_direction_less_the_perfect_crystal_eV": {"r²SCAN": -1.92, "PBEsol": -1.77, "RPBE": -1.68}, "agreement": "The methods agree on the sign. In r²SCAN, PBEsol and RPBE the activation energy is lower along the boundary. They span 0.24 eV, or 12% of the largest.", "with_the_segregation_energy_counted": {"about": "That difference plus the segregation energy is the change in the activation energy of the flux of Zn, while it's dilute and in equilibrium with the perfect crystal. A strongly bound one soon fills its sites, and then gains less.", "easiest_direction_less_the_perfect_crystal_eV": {"r²SCAN": -2.46, "PBEsol": -2.19, "RPBE": -2.11}, "agreement": "The methods agree on the sign. In r²SCAN, PBEsol and RPBE that flux has a lower activation energy along the boundary. They span 0.35 eV, or 14% of the largest."}, "log10_rates": {"about": "The common logarithm of (kT/h) exp(−E/kT), per second, with that activation energy as E. The prefactor is assumed, and entropies and correlation are left out, so it may be off by a few powers of ten.", "at_100_C": {"easiest direction": {"r²SCAN": -20.1, "PBEsol": -19.7, "RPBE": -17.2, "spread": 2.9}, "perfect crystal": {"r²SCAN": -45.9, "PBEsol": -43.6, "RPBE": -40.1, "spread": 5.8}}, "at_400_C": {"easiest direction": {"r²SCAN": -5.1, "PBEsol": -4.9, "RPBE": -3.5, "spread": 1.6}, "perfect crystal": {"r²SCAN": -19.4, "PBEsol": -18.1, "RPBE": -16.2, "spread": 3.2}}}}, "structures": {"of": "Zn as an interstitial, or on a site beside an interstitial Mo atom, at the boundary, relaxed in r²SCAN", "cell_A": [[9.4523, 0.0, 0.0], [4.7262, 9.186, 0.0], [0.0, 0.0, 26.3686]], "boundary_at_z_A": 13.18, "symbols": "Mo Mo Mo Mo Mo Mo Mo Mo Mo Mo Mo Mo Mo Mo Mo Mo Mo Mo Mo Mo Mo Mo Mo Mo Mo Mo Mo Mo Mo Mo Mo Mo Mo Mo Mo Mo Mo Mo Mo Mo Mo Mo Mo Mo Mo Mo Mo Mo Mo Mo Mo Mo Mo Mo Mo Mo Mo Mo Mo Mo Mo Mo Mo Mo Mo Mo Mo Mo Mo Mo Mo Mo Mo Mo Mo Mo Mo Mo Mo Mo Mo Mo Mo Mo Mo Mo Mo Mo Mo Mo Mo Mo Mo Mo Mo Mo Mo Mo Mo Mo Mo Mo Mo Mo Mo Mo Mo Mo Mo Mo Mo Mo Mo Mo Mo Mo Mo Mo Mo Mo Mo Mo Mo Mo Mo Mo Mo Mo Mo Mo Mo Mo Mo Mo Mo Mo Mo Mo Mo Mo Mo Mo Mo Mo Zn", "lowest_form_A": [[0.13, 4.9, 0.52], [1.66, 7.1, 0.65], [2.12, 0.15, 1.61], [0.5, 2.29, 1.95], [-0.29, 6.89, 24.42], [1.33, 4.75, 24.76], [2.45, 2.51, 25.72], [0.92, 0.31, 25.84], [3.28, 4.9, 0.52], [4.81, 7.1, 0.65], [5.27, 0.15, 1.61], [3.65, 2.29, 1.95], [2.86, 6.89, 24.42], [4.48, 4.75, 24.76], [5.6, 2.51, 25.72], [4.07, 0.31, 25.84], [6.44, 4.9, 0.52], [7.96, 7.1, 0.65], [8.42, 0.15, 1.61], [6.8, 2.29, 1.95], [6.01, 6.89, 24.42], [7.63, 4.75, 24.76], [8.75, 2.51, 25.72], [7.22, 0.31, 25.84], [1.91, 4.43, 2.57], [0.35, 6.63, 3.02], [-1.14, 8.74, 3.62], [2.02, 1.76, 4.16], [0.42, 3.9, 4.68], [1.99, 6.06, 5.21], [0.43, 8.21, 5.76], [0.44, 1.18, 6.28], [2.01, 3.35, 6.83], [0.43, 5.51, 7.37], [-1.12, 7.65, 7.91], [2.04, 0.6, 8.39], [0.43, 2.77, 8.95], [1.99, 5.0, 9.49], [0.51, 7.07, 10.12], [0.55, 0.06, 10.53], [2.16, 2.28, 10.88], [0.27, 4.36, 11.54], [-0.82, 6.6, 12.51], [0.74, 8.86, 12.66], [1.34, 4.24, 13.74], [-0.64, 2.14, 14.46], [-0.57, 9.07, 14.77], [1.04, 6.92, 15.15], [-0.4, 4.84, 15.83], [1.15, 2.61, 16.34], [2.67, 0.46, 16.84], [-0.47, 7.47, 17.39], [1.14, 5.32, 17.92], [-0.44, 3.15, 18.48], [1.13, 0.98, 19.01], [1.13, 8.0, 19.53], [-0.43, 5.85, 20.08], [1.15, 3.68, 20.61], [2.72, 1.51, 21.16], [-0.43, 8.54, 21.69], [1.18, 6.39, 22.21], [-0.38, 4.18, 22.74], [1.1, 2.06, 23.35], [1.1, 9.04, 23.8], [5.06, 4.43, 2.57], [3.5, 6.63, 3.02], [2.01, 8.74, 3.63], [5.17, 1.76, 4.16], [3.57, 3.9, 4.68], [5.14, 6.06, 5.21], [3.58, 8.21, 5.76], [3.59, 1.18, 6.27], [5.17, 3.35, 6.83], [3.59, 5.51, 7.36], [2.03, 7.66, 7.91], [5.19, 0.62, 8.45], [3.62, 2.78, 8.91], [5.15, 4.98, 9.52], [3.66, 7.09, 10.12], [3.71, 0.06, 10.55], [5.07, 2.23, 11.28], [3.45, 4.43, 11.54], [2.31, 6.61, 12.64], [3.88, 8.79, 12.66], [4.5, 4.31, 13.73], [2.96, 2.12, 14.06], [2.55, 9.08, 14.78], [4.19, 6.95, 15.16], [2.74, 4.81, 15.78], [4.3, 2.6, 16.3], [5.82, 0.45, 16.86], [2.68, 7.46, 17.39], [4.28, 5.32, 17.92], [2.71, 3.15, 18.46], [4.28, 0.98, 19.01], [4.29, 8.0, 19.55], [2.72, 5.85, 20.08], [4.3, 3.67, 20.61], [5.86, 1.51, 21.17], [2.72, 8.54, 21.7], [4.34, 6.38, 22.21], [2.77, 4.18, 22.74], [4.25, 2.06, 23.34], [4.25, 9.04, 23.8], [8.21, 4.43, 2.57], [6.65, 6.62, 3.02], [5.16, 8.74, 3.62], [8.32, 1.76, 4.16], [6.72, 3.9, 4.68], [8.29, 6.06, 5.21], [6.73, 8.2, 5.75], [6.74, 1.18, 6.29], [8.31, 3.34, 6.84], [6.74, 5.5, 7.37], [5.18, 7.65, 7.91], [8.34, 0.63, 8.45], [6.74, 2.77, 8.99], [8.29, 4.97, 9.52], [6.81, 7.08, 10.1], [6.84, 0.06, 10.57], [8.17, 2.23, 11.19], [6.57, 4.38, 11.57], [5.47, 6.64, 12.56], [7.09, 8.76, 12.64], [7.64, 4.36, 13.77], [6.0, 2.12, 13.94], [5.72, 9.1, 14.77], [7.34, 6.94, 15.17], [5.89, 4.82, 15.8], [7.39, 2.62, 16.4], [8.97, 0.43, 16.91], [5.83, 7.47, 17.38], [7.43, 5.32, 17.93], [5.85, 3.15, 18.48], [7.43, 0.97, 19.03], [7.44, 8.01, 19.53], [5.87, 5.85, 20.08], [7.45, 3.67, 20.62], [9.02, 1.51, 21.16], [5.88, 8.54, 21.7], [7.49, 6.39, 22.21], [5.92, 4.18, 22.74], [7.4, 2.06, 23.35], [7.4, 9.04, 23.8], [0.8, 1.63, 12.68]], "top_of_the_easiest_route_A": [[0.13, 4.9, 0.52], [1.66, 7.1, 0.65], [2.12, 0.15, 1.61], [0.5, 2.29, 1.95], [-0.29, 6.89, 24.42], [1.33, 4.75, 24.76], [2.45, 2.51, 25.72], [0.92, 0.31, 25.84], [3.28, 4.9, 0.52], [4.81, 7.1, 0.65], [5.27, 0.15, 1.61], [3.65, 2.29, 1.95], [2.86, 6.89, 24.42], [4.48, 4.75, 24.76], [5.6, 2.51, 25.72], [4.07, 0.31, 25.84], [6.44, 4.9, 0.52], [7.96, 7.1, 0.65], [8.42, 0.15, 1.61], [6.8, 2.29, 1.95], [6.01, 6.89, 24.42], [7.63, 4.75, 24.76], [8.75, 2.51, 25.72], [7.22, 0.31, 25.84], [1.88, 4.45, 2.56], [0.3, 6.65, 3.02], [-1.18, 8.76, 3.63], [1.95, 1.78, 4.16], [0.34, 3.94, 4.68], [1.9, 6.09, 5.2], [0.34, 8.24, 5.77], [0.33, 1.24, 6.28], [1.88, 3.4, 6.84], [0.3, 5.56, 7.38], [-1.26, 7.69, 7.88], [1.87, 0.7, 8.4], [0.26, 2.86, 8.96], [1.83, 5.03, 9.53], [0.32, 7.13, 10.2], [0.32, 0.19, 10.44], [1.71, 2.34, 11.16], [0.12, 4.45, 11.59], [0.13, 6.46, 13.34], [0.49, 9.04, 12.59], [1.57, 4.22, 13.72], [-0.07, 2.11, 13.95], [-0.41, 9.03, 14.83], [1.35, 6.87, 15.44], [-0.18, 4.69, 15.85], [1.34, 2.53, 16.28], [2.82, 0.37, 16.84], [-0.28, 7.42, 17.47], [1.3, 5.23, 17.98], [-0.29, 3.08, 18.47], [1.26, 0.94, 19.0], [1.26, 7.97, 19.54], [-0.32, 5.8, 20.1], [1.25, 3.62, 20.62], [2.81, 1.48, 21.16], [-0.35, 8.51, 21.69], [1.25, 6.36, 22.21], [-0.33, 4.16, 22.75], [1.15, 2.04, 23.35], [1.13, 9.03, 23.8], [5.03, 4.45, 2.56], [3.45, 6.64, 3.02], [1.96, 8.76, 3.63], [5.1, 1.78, 4.16], [3.49, 3.93, 4.68], [5.06, 6.09, 5.2], [3.48, 8.24, 5.75], [3.48, 1.23, 6.28], [5.04, 3.38, 6.84], [3.45, 5.54, 7.35], [1.87, 7.7, 7.91], [5.04, 0.68, 8.44], [3.42, 2.83, 8.98], [4.98, 5.01, 9.5], [3.45, 7.16, 10.03], [3.5, 0.12, 10.46], [4.88, 2.29, 11.24], [3.31, 4.4, 11.59], [2.49, 6.73, 12.67], [3.72, 9.12, 12.59], [4.69, 4.37, 13.7], [3.09, 2.06, 14.05], [2.74, 9.04, 14.82], [4.42, 6.86, 15.16], [2.95, 4.72, 15.82], [4.5, 2.56, 16.27], [5.99, 0.44, 16.87], [2.88, 7.41, 17.43], [4.45, 5.25, 17.94], [2.86, 3.08, 18.45], [4.42, 0.95, 19.0], [4.41, 7.97, 19.53], [2.84, 5.79, 20.1], [4.4, 3.63, 20.61], [5.96, 1.48, 21.16], [2.81, 8.51, 21.7], [4.4, 6.36, 22.21], [2.82, 4.16, 22.75], [4.3, 2.04, 23.35], [4.28, 9.03, 23.8], [8.18, 4.45, 2.56], [6.6, 6.64, 3.02], [5.12, 8.76, 3.63], [8.25, 1.78, 4.15], [6.64, 3.93, 4.67], [8.21, 6.09, 5.2], [6.64, 8.24, 5.75], [6.63, 1.23, 6.28], [8.18, 3.4, 6.84], [6.6, 5.54, 7.35], [5.02, 7.7, 7.87], [8.16, 0.7, 8.42], [6.56, 2.84, 8.99], [8.12, 5.03, 9.53], [6.59, 7.18, 9.98], [6.65, 0.14, 10.55], [8.03, 2.34, 11.2], [6.39, 4.45, 11.61], [5.0, 6.78, 12.17], [6.83, 9.34, 12.51], [7.4, 6.84, 12.53], [6.26, 2.08, 13.9], [5.85, 8.99, 14.75], [-1.61, 4.27, 13.74], [6.07, 4.68, 15.82], [7.64, 2.54, 16.28], [9.14, 0.42, 16.83], [5.99, 7.4, 17.41], [7.6, 5.27, 17.91], [6.01, 3.09, 18.47], [7.57, 0.94, 19.01], [7.56, 7.97, 19.54], [5.99, 5.8, 20.09], [7.55, 3.64, 20.6], [9.11, 1.48, 21.16], [5.96, 8.51, 21.69], [7.55, 6.36, 22.21], [5.97, 4.16, 22.74], [7.45, 2.04, 23.35], [7.44, 9.03, 23.8], [7.58, 6.81, 15.29]]}, "run_times": ["search for forms and paths on the learned potential PET-MAD, 26 runs (127 to 145 atoms): 1 to 3,545 s each on 8 vCPUs (AMD EPYC, AMD EPYC 9755, Intel Xeon).", "search for forms and paths on the learned potential PET-MAD, 2 runs (143 to 145 atoms): 2,486 to 4,262 s each on 16 vCPUs (AMD EPYC 9755, Intel Xeon 6975P-C).", "force constants on the learned potential PET-MAD, from which DFT's optimiser starts, 28 runs (143 to 145 atoms): 42 to 426 s each on 8 vCPUs (AMD EPYC 9755).", "r²SCAN relaxations of forms, paths and saddles in the DFT code, 34 runs (143 to 145 atoms): 13 to 312 s each on one H100.", "r²SCAN single point, with a search for lower electronic states, in the DFT code, 31 runs (127 to 145 atoms): 32 to 61 s each on one H100.", "PBEsol stresses of the perfect crystal, for its lattice, in the DFT code (1 atoms): 5 s on 16 vCPUs (AMD EPYC).", "PBEsol single point, with a search for lower electronic states, in the DFT code, 12 runs (127 to 145 atoms): 21 to 37 s each on one H100.", "RPBE stresses of the perfect crystal, for its lattice, in the DFT code (1 atoms): 4 s on 16 vCPUs (AMD EPYC).", "RPBE single point, with a search for lower electronic states, in the DFT code, 12 runs (127 to 145 atoms): 17 to 25 s each on one H100.", "r²SCAN single point, with a search for lower electronic states, in the DFT code (144 atoms): 51 s on one H200.", "PBEsol single point, with a search for lower electronic states, in the DFT code (144 atoms): 20 s on one H200.", "RPBE single point, with a search for lower electronic states, in the DFT code (144 atoms): 23 s on one H200.", "r²SCAN relaxations of forms, paths and saddles in the DFT code, 7 runs (127 to 128 atoms): 425 to 1,130 s each on 8 vCPUs (AMD EPYC 9755).", "r²SCAN single point, with a search for lower electronic states, in the DFT code (128 atoms): 265 s on 16 vCPUs (AMD EPYC).", "PBEsol single point, with a search for lower electronic states, in the DFT code (128 atoms): 143 s on 16 vCPUs (AMD EPYC).", "RPBE single point, with a search for lower electronic states, in the DFT code (128 atoms): 108 s on 16 vCPUs (AMD EPYC)."]}